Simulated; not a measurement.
{"formula": "Rb6ZnFeO5", "space_group": "Cm", "property": "magnetic ground state among collinear orders", "method": {"name": "r²SCAN+U (U = 2.5 eV on Fe)", "program": "dft", "known_error": "On oxides and halides with a U in our tests, it told rightly whether a magnet has a net moment or is an antiferromagnet in 158 of 184, missed measured ordered moments by 0.3 μB on average, and gave an order to 10 of 11 that really have none. Its competing phases and elements may have used any of our builds. Put on one zero, their energies agreed within 0.13 meV per atom in nine of ten, but about one magnetic run in fifty ended in another state."}, "notes": ["The moments are spins alone, and a site's is that within a sphere whose radius is about 0.4 of its atom's shortest bond.", "A label such as O1 counts that element's sites, in the structure's order.", "In our tests on oxides, the gap in r²SCAN with a U missed measured ones by 0.5 eV on average, and was about as often too wide as too narrow."], "caution": "Some of these results are doubtful; see the notes after them.", "values": {"magnetic_order": "antiferromagnetic", "kind_of_order_is_decided_in_this_method": true, "net_moment_μB_per_formula_unit": 0.0, "site_moments_μB": {"Fe": [3.23, -3.23], "O1": [0.1, -0.1], "O3": [0.13, -0.13]}, "list_of_orders": [{"order": "the ground state's order (spins opposed in all of the Fe–Fe pairs at 6.91 Å and all at 6.94 Å)", "energy_meV_per_magnetic_atom": -0.6}, {"order": "spins opposed in all of the Fe–Fe pairs at 6.91 Å and half at 6.94 Å", "energy_meV_per_magnetic_atom": -0.6}, {"order": "spins opposed in all of the Fe–Fe pairs at 6.91 Å and none at 6.94 Å", "energy_meV_per_magnetic_atom": -0.6}, {"order": "spins opposed in none of the Fe–Fe pairs at 6.91 Å and half at 6.94 Å", "energy_meV_per_magnetic_atom": -0.1}, {"order": "parallel spins", "energy_meV_per_magnetic_atom": 0}]}, "structure": {"cell": {"a": 7.136, "b": 11.894, "c": 6.908, "beta": 93.73}, "sites": [["Rb", "2a", 0, 0, 0], ["Rb", "2a", 0.2913, 0, 0.6476], ["Rb", "4b", 0.1298, 0.2613, 0.326], ["Rb", "4b", 0.1374, 0.2885, 0.8235], ["Zn", "2a", 0.4268, 0, 0.1547], ["Fe", "2a", 0.8293, 0, 0.52], ["O", "2a", 0.5859, 0, 0.3905], ["O", "4b", 0.338, 0.1368, 0.0498], ["O", "4b", 0.4421, 0.3652, 0.6005]], "relaxed_in": "r²SCAN+U (U = 2.5 eV on Fe)", "starting_structure": "a calculated one from the Open Quantum Materials Database"}, "ground_state": {"method": "r²SCAN+U", "program": "dft", "energy_above_hull_meV_per_atom": 5}, "notes_on_the_results": {"notes": ["By their coarse meshes of k-points, the list's energies can be several meV off.", "The lowest orders that were compared lie within 1 meV per magnetic atom of each other, so in this method the crystal would order only below about 10 K, if at all, unless other pairs of spins couple more strongly.", "Spins are opposed in all of the Fe–Fe pairs at 6.91 Å and in all at 6.94 Å. With its spins parallel, the net moment is 4.00 μB per formula unit, which counts the spin outside the spheres too.", "This is the lowest state found from seven collinear starts. The list's distances and energies, per Fe, are from rougher runs with fewer k-points, on the structure relaxed from parallel spins. With the full k-points, and relaxed only where that promised a gain, this state lies 0.5 meV per Fe below parallel spins. Relaxing this order promised next to no gain, so its structure is the one to which the parallel start relaxed. The list leaves out further states, from 0.0 up.", "The electrons with a U may settle in several states, and this is the lowest that a search found in this cell."]}}